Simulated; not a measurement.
{"formula": "Sr2RhIrZn6", "space_group": "R-3m", "property": "optical response and colour of a metal", "method": {"name": "r²SCAN", "program": "dft", "known_error": "In our tests on 21 metals, its reflectance near 633 nm missed the measured one by 4 percentage points in the median, but by 19 to 28 in copper, TiN and AuAl₂, and in an earlier test by 38 in VN."}, "notes": ["The spectrum is that of independent particles, without local fields or spin–orbit coupling. The free electrons' damping isn't calculated, but taken as 0.1 eV. The transitions between bands are smeared by 0.1 eV, and their lifetimes, which would smooth peaks and dips, are left out.", "A reflectance is a flat surface's at normal incidence, and the colour is that of its mirror reflection in daylight. They and ε are means over polarisations. The film is free-standing and has that mean ε, and the sunlight is AM1.5G. The sphere is far smaller than the wavelength, and a value for a range is a mean over photon energy. The dip is the lowest clear local minimum from 390 to 750 nm, and its place is only rough.", "The lowest plasmon is taken as the first energy at which ε₁ rises through zero with an ε₂ under 2, or under 5 if that zero is sharp. The strongest peak of energy loss can lie far higher. Over 8 eV ε₁ often grazes zero, so the plasmon can be many eV wide, and another zero could have counted. Its energy hasn't been tested against measurement."], "values": {"unscreened_plasma_energy_of_free_electrons_eV": 3.48, "least_unscreened_plasma_energy_over_polarisations_eV": 3.19, "polarisation_of_plasmon_and_onset": "along c", "lowest_plasmon_eV": 11.97, "interband_onset_eV": null, "reflectance_percent": {"450 nm": 39, "550 nm": 36, "633 nm": 38, "650 nm": 38}, "permittivity_at_633_nm": {"ε1": 2.5, "ε2": 9.8}, "dip_in_reflectance": {"wavelength_nm": 540, "reflectance_percent": 36}, "interband_ε2": {"0.5 eV": 42, "0.75 eV": 25, "1 eV": 17, "1.25 eV": 16, "1.5 eV": 11, "2 eV": 9.7, "3 eV": 9.9, "5 eV": 6.0}, "colour_CIELAB": {"L*": 68, "a*": 2, "b*": -2, "C*": 3}, "sunlight_absorbed_by_an_opaque_piece_percent": 53, "daylight_through_a_10_nm_film_percent": 41, "width_of_hyperbolic_range_eV": 0.0, "absorption_of_a_small_sphere_in_water_um2_per_um3": {"400 to 700 nm": 19, "700 to 1350 nm": 9.9}, "mean_interband_ε2_from_800_to_2500_nm": 20}, "structure": {"cell": {"a": 6.514, "c": 17.373}, "sites": [["Sr", "6c", 0, 0, 0.2095], ["Rh", "3a", 0, 0, 0], ["Ir", "3b", 0, 0, 0.5], ["Zn", "18h", 0.1423, 0.8577, 0.6061]], "relaxed_in": "r²SCAN", "starting_structure": "a calculated one from the Alexandria database"}, "ground_state": {"method": "r²SCAN", "program": "dft", "energy_above_hull_meV_per_atom": 0, "magnetic_order": "none"}, "notes_on_the_results": {"notes": ["The free electrons' plasma energy is 3.48 eV (3.2 across c and 4.0 along c). The plasmon is given for light polarised along c, where the crystal conducts best. That polarisation's ε₁ first rises through zero at 2.14 eV, but with an ε₂ of 9.6 that is too damped to count as a plasmon. The lowest zero that is sharp, or has little loss, is the plasmon at 11.97 eV.", "Up to 8 eV, the mean ε₂ of the transitions between bands has a local peak of 45 at 0.4 eV. For light polarised along c, the ε₂ of the transitions between bands is already over 1 at 0.3 eV, the lowest energy that is looked at, so no onset is given. A clear window, in which it stays under 1 just above the plasmon, is looked for only where the plasmon lies under 5 eV.", "At 633 nm, by axis, ε is 4.0 + 9.1i across c and −0.58 + 11i along c. Depending on the polarisation, it reflects 35% across c and 45% along c, a contrast of 10 points.", "The absorption of a small sphere of it in water has no strong, clear peak between 0.5 and 5 eV, but rises to 79 μm² per μm³ by 5 eV. The sphere's plasmon needs ε₁ near −3.5 and a small ε₂.", "From 2.74 eV to 4.27 eV, ε₁ is negative for one polarisation and positive for another, and that is the widest of several such stretches. But to count as hyperbolic it has to be larger in size than ε₂ in both, and no such range is 0.05 eV wide. Within that stretch it comes nearest at 3.44 eV, where ε is 2.5 + 9.8i across c and −1.5 + 7.9i along c.", "The remaining notes are on the crystal's structure and ground state.", "The crystal's relaxation began in space group P-1 with 10 atoms in the primitive cell, and ended within 0.03 Å of the higher symmetry of space group R-3m."]}, "run_times": {"this_property": ["r²SCAN single point with independent-particle optics (10 atoms, 300 k-points, 145 bands, k·p interpolation between the k-points): 57 s on 16 vCPUs (AMD EPYC)."]}}